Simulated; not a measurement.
{"formula": "C7H4BrF2NO", "space_group": "P2_12_12_1", "property": "refractive index and optical absorption", "method": {"name": "r²SCAN+rVV10 by independent particles, moved to HSE06's gap, without excitons, local fields, phonons or spin–orbit coupling", "program": "dft", "known_error": "In our tests on three crystals of molecules or rare-gas atoms the refractive index was 6 to 9% too high, partly because their relaxed cells are denser than the measured ones."}, "notes": ["Local fields, which are strong in a molecule or a molecular ion, would lower the index most along its bonds, and can halve the birefringence, though they hardly changed a carbonate's.", "The onsets rest on HSE06's gap, which is too narrow in such crystals, and leave out excitons, which lower a real edge and so take back much of that error, or reverse it. In our two tests, that gap lay 0.3 and 0.4 eV above the measured edge of absorption.", "The remaining notes are on the crystal's structure and ground state.", "In a crystal of molecules, the gap in r²SCAN+rVV10 was typically 35 to 45% narrower than by G₀W₀ in our tests."], "structure": {"cell": {"a": 4.48, "b": 11.005, "c": 14.757}, "sites": [["C", "4a", 0.0367, 0.0902, 0.0704], ["C", "4a", 0.0335, 0.2411, 0.1852], ["C", "4a", 0.0776, 0.6986, 0.3964], ["C", "4a", 0.1416, 0.9278, 0.6967], ["C", "4a", 0.1962, 0.2466, 0.3903], ["C", "4a", 0.2565, 0.0254, 0.1157], ["C", "4a", 0.251, 0.1796, 0.2347], ["H", "4a", 0.0911, 0.2797, 0.6718], ["H", "4a", 0.1574, 0.0595, 0.5901], ["H", "4a", 0.2465, 0.7502, 0.4319], ["H", "4a", 0.1713, 0.7269, 0.9498], ["O", "4a", 0.0773, 0.7394, 0.1062], ["N", "4a", 0.1349, 0.7778, 0.8171], ["Br", "4a", 0.1086, 0.5279, 0.5407], ["F", "4a", 0.0729, 0.4873, 0.7582], ["F", "4a", 0.0689, 0.8469, 0.2827]], "relaxed_in": "r²SCAN+rVV10", "starting_structure": "a measured one from the Crystallography Open Database"}, "values": {"refractive_index_at_long_wavelengths": 1.77, "electronic_permittivity": 3.12, "refractive_index_at_589_nm": 1.81, "refractive_index_at_589_nm_by_polarisation": {"along a": 1.76, "along b": 1.74, "along c": 1.92}, "birefringence_at_long_wavelengths": 0.153, "birefringence_at_589_nm": 0.175, "abbe_number": 24, "onset_of_direct_absorption_at_1_per_μm_eV": 4.93, "onset_above_band_gap_eV": 0.01, "onset_of_direct_absorption_at_10_per_μm_eV": 4.96, "direct_absorption_at_589_nm_per_μm": 0, "efficiency_of_an_ideal_solar_cell_0.5_μm_thick_by_direct_absorption_percent": 0.0}, "ground_state": {"method": "r²SCAN+rVV10", "program": "dft", "energy_above_hull_meV_per_atom": 292, "magnetic_order": "none"}, "notes_on_the_results": {"notes": ["Every transition is moved up by 0.82 eV, which makes the least direct gap 4.93 eV, as in HSE06. That is also its band gap, to within 0.02 eV.", "The transition across r²SCAN+rVV10's least direct gap, at Γ, is allowed: its Kane energy 2|p|²/m is 1.37 eV, as a mean over polarisations (0.00 along a, 0.00 along b and 4.1 along c). That is summed over the 2 transitions within about 0.03 eV of the lowest. Another strong transition lies only 0.13 eV higher, and isn't counted.", "The polarisations' onsets lie close together: their spread, from where one reaches 1 per μm to where all do, is 0.05 eV.", "Up to 12 eV, the mean ε₂, smoothed by 0.1 eV, has peaks of 6.0 at 5.2 eV, 4.8 at 5.6 eV, 1.8 at 7.8 eV and 2.0 at 9.2 eV.", "The remaining notes are on the crystal's structure and ground state.", "Its volume ends 8% smaller than in the measured structure from which it began. The calculation leaves out thermal and zero-point expansion."]}, "run_times": {"this_property": ["HSE06 single point with band energies (64 atoms, 10 k-points, bands at 7 k-points): 71 s on 32 vCPUs (Intel Xeon).", "r²SCAN+rVV10 single point with independent-particle optics (64 atoms, 32 k-points, 295 bands, k·p interpolation between the k-points): 94 s on 16 vCPUs (Intel Xeon).", "r²SCAN+rVV10 single point with independent-particle optics (64 atoms, 32 k-points, 1 k-point for the optics, 101 empty bands): 64 s on 16 vCPUs (Intel Xeon).", "Together these used 80 vCPU-minutes."]}}